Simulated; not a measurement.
{"defect": "a vacancy of O", "place": "1.2 Å from the electrode's outer plane at interface 1", "stack": "amorphous HfO₂ between W(110) electrodes", "series": ["A vacancy of O, in a stack of amorphous HfO₂ between W(110) electrodes, by its depth", "A vacancy of O at the interface, for amorphous HfO₂ between electrodes, by the electrode"], "model": "The clean cell has 236 atoms and an area of 114 Å², with sides of 10.4 and 11.0 Å. It repeats the electrode and the oxide with no vacuum, so it's a shorted capacitor with two interfaces, whose outer planes of metal are 19.4 Å apart. The electrode is 5 atomic planes of bcc W(110). It has r²SCAN's lattice. The oxide has its exact formula, with no further oxygen for the electrode. So thin a glass lies partly in layers along the electrodes. In r²SCAN this glass's bands lie about 0.3 eV lower in its middle than near its faces, which a charged defect feels, and which the given edges average out. The learned potential PET-MAD melted the oxide and cooled it over 19 ps to its bulk's density, with springs that kept the electrode whole and the layers from mixing. r²SCAN took one of 2 such stacks, in which less space charge was frozen than in the lowest, moved oxygen between its faces and its middle to let out a frozen charge, tried 56 local disturbances on it (none of the last round lowered it by over 0.06 eV), and relaxed its atoms and period. It is one model, and a real interface has many structures. A barrier comes from a straight line through the oxide's inner potentials, extended towards the metal, though in a glass they can bend. ", "method": "Plane-wave PAW DFT, with waves that fade out about a cutoff of 510 eV and end at 561, a shifted 2×2×1 k-mesh and 0.2 eV of Gaussian smearing, extrapolated to none. The meta-GGA r²SCAN relaxed all the atoms. The screened hybrid HSE06, the meta-GGA LAK and the GGA PBEsol are single points on its structures. Each functional's last run had a search for lower electronic states, and a free spin unless a note says otherwise. A hybrid gives the oxide the widest gap of these, and is the least suited to the metal. The learned potential PET-MAD relaxed 11 starts at this site. r²SCAN relaxed 2 of the resulting forms. Before r²SCAN's lowest form was chosen, another learned potential relaxed 64 distortions of the best so far, and r²SCAN relaxed 1 of the new forms that it gave. The lattice is the clean stack's. Every formation energy includes r²SCAN's step to a 4×4×1 mesh, which is −0.03 eV. The oxide's band edges are its bulk's in the same functional, lined up by the potential at its inner atoms. A glass's lie in the tails of its bands. The cell is neutral, so any charge on the defect comes from the electrodes, whose Fermi level sets it. Every value is for this cell's 8.8 × 10¹³ defects per cm², with no correction to a lone defect. Inside the oxide that density favours smaller charges, lowers a positive defect's levels and raises a negative one's. No value has vibrations or temperature.", "known_errors": "Against 10 measured barriers for electrons, in stacks with stoichiometric interfaces, HSE06 was 1.34 eV off on average (42% of their size), mostly too low. That failed our check, as it did no better between like cases than predicting no change. Against 8 measured barriers for electrons, in stacks with oxidised interfaces, HSE06 was 0.80 eV off on average (25% of their size), mostly too low. That failed our check, as it did no better between like cases than predicting no change. A defect's shift of the barrier had the measured sign in 9 of 9 cases in HSE06, as a median over sites, though 7 of those medians were under 0.1 eV. No formation energy or size of a shift was checked. Where this model's barriers differ from a real gate's, a defect inside the oxide can take another charge there, and its energy differs by about its charge times that. In r²SCAN, doubling the cell's area (at one k-point) lowered the formation energies of charged defects inside the oxide by 0.07 to 0.21 eV in HfO₂ (four cases, averaging 3.5% of their mean size) and by 0.4 to 0.5 eV in SiO₂ (three, 23%). It moved two in amorphous Al₂O₃ by −0.1 and +0.7 eV, the second of which had rebuilt the small cell's glass, and two at an interface by up to 0.06 eV. A harder search, from other random starts, agreed within 0.02 eV in 22 of 23 sampled cases, and lowered one O vacancy in a glass by 1.4 eV (23%). Both used only PET-MAD. Further starts from another learned potential lowered 5 of 50 cases by over 0.1 eV, by a median of 0.4 eV (19%) and up to 4.8, and the method says whether this case had those. No search annealed, so a lower form can still be missed, above all in a glass.", "conventions": "A formation energy exchanges atoms with O₂ molecules. Edges and peaks count from the Fermi level, and the near atoms' places from the defect, with z rising through the oxide from interface 1 to 2. The barrier runs from the Fermi level to the oxide's conduction edge. The bands' shift fades towards a far electrode because the two are shorted. The barrier's shift follows that of the bands back to the nearer interface, and a positive one raises the electrode's effective work function. A peak is one in the density of Kohn–Sham states on the oxide's atoms near the defect, between −5 and +2.8 eV, and isn't a charge transition level. An orbital of both spins that lay wholly on those atoms would count as two states. The energy of moving this site's O atom elsewhere is the vacancy's formation energy plus that of the O in its new place, in a separate cell with r²SCAN's structure, so the two don't interact. A negative scavenging energy means that the electrode's interior would take it. An O that is added at the interface often takes another's site and pushes that one along it or into the oxide, so its energy depends on this model's structure.", "the_site_in_the_clean_stack_in_r²SCAN": [{"atom": "O82", "bonds_angstrom": ["Hf 2.04", "W 2.09", "W 2.14", "W 2.16"], "bader_charge": -1.33}], "formation_energy_eV": {"HSE06": 3.99, "LAK": 4.07, "r²SCAN": 4.28, "PBEsol": 4.16}, "scavenging_energies_eV": {"between the electrode's inner atoms": {"HSE06": 4.5, "LAK": 4.73, "r²SCAN": 4.46, "PBEsol": 4.07}}, "moving_its_O_to_the_nearer_interface_eV": {"HSE06": -0.38, "LAK": -0.23, "r²SCAN": -0.22, "PBEsol": -0.35}, "electron_barrier_of_the_clean_interface_eV": {"HSE06": 1.6, "LAK": 1.29, "r²SCAN": 1.22, "PBEsol": 1.01}, "shift_of_that_barrier_eV": {"HSE06": 0.08, "LAK": 0.09, "r²SCAN": 0.08, "PBEsol": 0.06}, "agreement_of_the_functionals": {"formation_energy": "the same sign in all, with a spread of 0.29 eV, or 7% of its mean size", "shift_of_the_barrier": "the same sign in all, with a spread of 0.03 eV, or 39% of its mean size"}, "relaxed_structure": {"r²SCAN": {"bonds_angstrom": {"Hf146": {"O143": 1.89, "O213": 2.12, "O164": 2.18, "O234": 2.23, "W69": 3.1, "W73": 3.48}, "W69": {"W57": 2.7, "W73": 2.72, "W68": 2.74, "W70": 2.75, "W52": 2.79, "W66": 2.81, "W74": 3.04, "Hf146": 3.1, "W56": 3.13, "W65": 3.17, "W53": 3.19}, "W73": {"O197": 2.32, "W61": 2.69, "W74": 2.71, "W69": 2.72, "W56": 2.78, "W72": 2.88, "W68": 3.17, "W57": 3.18, "W60": 3.2, "Hf146": 3.48}, "W68": {"W56": 2.59, "W72": 2.67, "W69": 2.74, "W75": 2.75, "W51": 2.75, "W65": 2.84, "W71": 3.07, "W55": 3.12, "W73": 3.17, "W52": 3.17}}, "distances_across_the_vacancy_angstrom": {"W69–W73": {"now": 2.72, "clean": 2.88}, "W69–W68": {"now": 2.74, "clean": 2.88}, "W73–W68": {"now": 3.17, "clean": 3.14}, "Hf146–W69": {"now": 3.1, "clean": 3.53}, "Hf146–W73": {"now": 3.48, "clean": 3.78}, "Hf146–W68": {"now": 3.52, "clean": 3.8}}, "new_bonds_between_host_atoms_angstrom": {"W73–O197": 2.32}, "broken_bonds_angstrom": {"Hf139–O197": 3.17}, "largest_move_of_a_host_atom_angstrom": {"within 5 Å": 0.7, "beyond": 0.15}, "near_atoms_angstrom": {"Hf146": [-0.21, 0.29, 1.75], "W69": [-0.96, 1.1, -1.14], "W73": [-0.79, -1.62, -1.09], "W68": [1.68, 0.37, -1.22], "O143": [1.65, 0.11, 2.08], "O164": [-0.2, -1.8, 2.38], "O213": [-0.1, 2.39, 2.02], "W72": [2.02, -2.27, -0.97], "O92": [1.96, -2.51, 1.02], "W56": [0.51, -0.6, -3.33], "O197": [-1.33, -3.35, 0.36], "W74": [-3.36, -0.77, -1.2], "W65": [1.41, 3.2, -1.23], "O154": [-3.29, -0.16, 2.03], "O170": [2.59, 2.94, 0.48], "O234": [-1.08, 0.16, 3.8], "W57": [-2.17, 0.13, -3.36], "W52": [0.25, 2.14, -3.43], "W70": [-3.6, 1.88, -1.06], "W66": [-1.13, 3.9, -1.32], "W75": [4.36, -0.22, -1.27], "W61": [-1.9, -2.61, -3.34], "W51": [2.89, 1.48, -3.43], "W60": [0.77, -3.31, -3.32], "W71": [3.99, 2.39, -1.25], "W55": [3.17, -1.27, -3.41], "W53": [-2.43, 2.83, -3.38]}}}, "other_minima_without_the_electronic_search": {"r²SCAN": [{"eV_higher": 0.47}]}, "electrons": {"HSE06": {"oxide_edges_nearest_the_defect_in_the_clean_stack_eV": {"valence": -3.96, "conduction": 1.6}, "those_edges_as_the_layer_of_defects_shifts_them_eV": {"valence": -3.92, "conduction": 1.64}, "peaks_that_it_adds_in_that_gap": "none found", "bader_electrons_gained_by_the_electrode": 1.04, "bader_charges": {"Hf146": 2.4, "W69": -0.32, "W73": 0.07, "W68": 0.02}, "their_changes_from_the_clean_stack": {"Hf146": -0.29, "W69": -0.49, "W73": -0.14, "W68": -0.23}, "spin_on_the_near_atoms_muB": 0.0, "shift_of_the_oxide's_bands_eV_by_distance_from_that_interface": {"4 Å": 0.04, "7 Å": 0.05, "10 Å": 0.04, "12 Å": 0.04, "15 Å": 0.02}}, "LAK": {"oxide_edges_nearest_the_defect_in_the_clean_stack_eV": {"valence": -3.3, "conduction": 1.29}, "those_edges_as_the_layer_of_defects_shifts_them_eV": {"valence": -3.25, "conduction": 1.34}, "peaks_that_it_adds_in_that_gap": "none found", "bader_electrons_gained_by_the_electrode": 1.06, "bader_charges": {"Hf146": 2.4, "W69": -0.33, "W73": 0.06, "W68": 0.01}, "their_changes_from_the_clean_stack": {"Hf146": -0.28, "W69": -0.49, "W73": -0.14, "W68": -0.22}, "spin_on_the_near_atoms_muB": 0.15, "shift_of_the_oxide's_bands_eV_by_distance_from_that_interface": {"4 Å": 0.05, "7 Å": 0.06, "10 Å": 0.04, "12 Å": 0.04, "15 Å": 0.02}}, "r²SCAN": {"oxide_edges_nearest_the_defect_in_the_clean_stack_eV": {"valence": -3.22, "conduction": 1.22}, "those_edges_as_the_layer_of_defects_shifts_them_eV": {"valence": -3.18, "conduction": 1.26}, "peaks_that_it_adds_in_that_gap": "none found", "bader_electrons_gained_by_the_electrode": 1.02, "bader_charges": {"Hf146": 2.35, "W69": -0.3, "W73": 0.07, "W68": 0.01}, "their_changes_from_the_clean_stack": {"Hf146": -0.29, "W69": -0.47, "W73": -0.14, "W68": -0.23}, "spin_on_the_near_atoms_muB": 0.0, "shift_of_the_oxide's_bands_eV_by_distance_from_that_interface": {"4 Å": 0.04, "7 Å": 0.05, "10 Å": 0.04, "12 Å": 0.04, "15 Å": 0.02}}, "PBEsol": {"oxide_edges_nearest_the_defect_in_the_clean_stack_eV": {"valence": -2.88, "conduction": 1.01}, "those_edges_as_the_layer_of_defects_shifts_them_eV": {"valence": -2.85, "conduction": 1.04}, "peaks_that_it_adds_in_that_gap": "none found", "bader_electrons_gained_by_the_electrode": 0.96, "bader_charges": {"Hf146": 2.23, "W69": -0.28, "W73": 0.08, "W68": 0.0}, "their_changes_from_the_clean_stack": {"Hf146": -0.29, "W69": -0.46, "W73": -0.14, "W68": -0.24}, "spin_on_the_near_atoms_muB": 0.0, "shift_of_the_oxide's_bands_eV_by_distance_from_that_interface": {"4 Å": 0.03, "7 Å": 0.04, "10 Å": 0.03, "12 Å": 0.03, "15 Å": 0.01}}}, "run_times": ["search of the defect's forms with the learned potential PET-MAD, 3 runs (235 to 237 atoms): 126 to 303 s each on 16 vCPUs (Intel Xeon).", "relaxation with r²SCAN, 22 runs (235 to 237 atoms): 138 to 1,194 s each on 16 vCPUs (AMD EPYC, Intel Xeon).", "single point with r²SCAN, 8 runs (235 to 237 atoms): 266 to 1,123 s each on 32 vCPUs (AMD EPYC, Intel Xeon).", "relaxations with a learned potential, and not DFT, 3 runs (235 to 237 atoms): 7 to 14 s each on one shared H100.", "single point with HSE06, 4 runs (235 to 237 atoms): 248 to 299 s each on one H200.", "single point with LAK, 4 runs (235 to 237 atoms): 1,930 to 3,771 s each on 32 vCPUs (AMD EPYC, Intel Xeon).", "single point with PBEsol, 4 runs (235 to 237 atoms): 424 to 679 s each on 32 vCPUs (AMD EPYC, Intel Xeon).", "survey of an interstitial's places with the learned potential PET-MAD, 2 runs (237 atoms): 112 to 123 s each on 16 vCPUs (Intel Xeon)."]}